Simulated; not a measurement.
{"formula": "AgSbTe2", "space_group": "R-3m", "property": "orbital make-up of the electronic states", "method": {"name": "r²SCAN+rVV10, with Löwdin's projections of the states", "program": "our DFT code", "known_error": "In our tests on 61 crystals, our DFT code and VASP agreed within 0.05 eV on a centre and 1 point on a share nine times in ten, but another choice of orbitals often changes a share by 10 to 60% of itself, and typically moves a centre by 0.1 eV, or by 0.3 for an early metal's d and 0.7 for a metal's p."}, "notes": ["Our DFT code projects the states on free atoms' orbitals, made orthogonal by Löwdin's method, and our own script averages over energy, so counts and shares are approximate.", "A shell's centre is the mean energy of the middle 80% of its filled states, over all its element's atoms, and its marks are the means around their 10% and 90% points. Its count includes its share of the bonds, so a formally empty shell has one too.", "Energies are from the Fermi level, and states are counted down to −12 eV, or −17 for Sb 5s, Sb 5p, Te 5s and Te 5p. A shell may have gaps between its marks, so its centre is a mean and needn't be a level. Weight in a distant band can pull a mark far out, and the centre too.", "Densities of states are of both spins, and are converged to about 5%, except beside narrow peaks and in dips. Those at the Fermi level are averaged over about 0.1 eV, so beside a steep edge they take in its tail.", "The rest of the states lies in shells that aren't named, such as most elements' outer s, or in no orbital, as between the atoms. Most metals' empty p shells aren't projected on, so their neighbours' counts and shares take in part of that weight.", "These states are calculated without spin–orbit coupling, which would split Sb 5p and Te 5p.", "The remaining notes are on the crystal's structure and ground state.", "r²SCAN+rVV10 puts Cu's and Ag's filled d levels too high, so such a compound's gap is typically 0.6 to 1.1 eV too narrow, and can close."], "values": {"filled_shells": {"Ag 4d": {"electrons_per_atom": 9.9, "centre_eV": -4.47, "lower_mark_eV": -5.2, "upper_mark_eV": -3.2}, "Sb 5s": {"electrons_per_atom": 1.9, "centre_eV": -9.1, "lower_mark_eV": -12.6, "upper_mark_eV": -2.3}, "Sb 5p": {"electrons_per_atom": 2.7, "centre_eV": null, "lower_mark_eV": null, "upper_mark_eV": -1.6}, "Te 5s": {"electrons_per_atom": 1.9, "centre_eV": -11.54, "lower_mark_eV": -12.8, "upper_mark_eV": -6.8}, "Te 5p": {"electrons_per_atom": 4.4, "centre_eV": -3.14, "lower_mark_eV": -6.1, "upper_mark_eV": -0.9}}, "states_at_the_fermi_level_per_eV_per_atom": 0.25, "mean_states_per_eV_per_atom_in_ranges_from_the_fermi_level": {"−1.5 to 0 eV": 0.47, "−0.3 to 0 eV": 0.28, "0 to 0.3 eV": 0.13, "0 to 1.5 eV": 0.38}, "shares_at_the_fermi_level_percent": {"Te 5p": 54, "Sb 5p": 18, "Sb 5s": 9, "Ag 4d": 6, "Te 5s": 2, "the rest": 12}, "states_at_the_fermi_level_per_eV_per_atom_of_its_element": {"Ag 4d": 0.062, "Sb 5s": 0.084, "Sb 5p": 0.17, "Te 5s": 0.01, "Te 5p": 0.26}}, "structure": {"cell": {"a": 4.314, "c": 20.698}, "sites": [["Ag", "3a", 0, 0, 0], ["Sb", "3b", 0, 0, 0.5], ["Te", "6c", 0, 0, 0.2542]], "relaxed_in": "r²SCAN+rVV10", "starting_structure": "a calculated one from the Materials Project"}, "ground_state": {"method": "r²SCAN+rVV10", "program": "our DFT code", "energy_above_hull_meV_per_atom": 11, "magnetic_order": "none"}, "notes_on_the_results": {"notes": ["Part of Sb 5p lies far down, among the s bands, which pull its lower mark down to −9.4 eV, and can pull its centre too, which comes out at −4.03 eV, so neither is given as a value.", "Within 1.5 eV of the Fermi level the density of states, per eV and atom and averaged over about 0.1 eV, is highest (0.76) at +1.15 eV. Within 1.5 eV of the Fermi level it is lowest (0.12) at +0.20 eV."]}, "run_times": {"this_property": ["Our DFT code, r²SCAN+rVV10 single point with density of states (4 atoms, 10×10×10 k-mesh, 18×18×18 k-mesh for the density of states): 11 s on 16 vCPUs (AMD EPYC)."]}}